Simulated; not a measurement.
{"material": "amorphous Zr₀.₈Dy₀.₂O₁.₉ on InGaAs₂", "family": "amorphous insulators on silicon, germanium and other cubic channels", "design": {"channel": "InGaAs2", "host": "Zr", "guest": "Dy", "share": 0.2, "nitrogen": 0}, "what": "band alignment of amorphous Zr₀.₈Dy₀.₂O₁.₉ and InGaAs₂(001), as the mean of 10 stacks", "method": "A stack is periodic, with two abrupt interfaces on InGaAs₂(001), and has no native oxide, interlayer or hydrogen. No fixed charge is added. Both of the channel's faces end in Ga and In. The insulator has just enough extra anions to take the electrons of the faces' cut bonds. The channel is an unstrained, ordered cell of eight atoms, and not a random alloy. The insulator was melted and quenched between the faces by the learned potential PET-MAD, with every mass set to 25 u, under restraints that keep the channel whole, its back bonds free of anions, the anions apart and the film unpolarised. Then r²SCAN relaxed it for up to about eight steps at one k-point, with the channel's inner planes held, and lined up the two sides by the potentials at their atoms. The insulator's edges are medians over 3 cells of the glass alone, which PET-MAD quenched and r²SCAN relaxed. They are from PBE0 with 1/ε∞ of exact exchange, in one snapshot of PET-MAD's zero-point and 300 K vibrations. The channel's edges are HSE06's at r²SCAN's lattice, with the valence edge raised as spin–orbit coupling raises r²SCAN's. The code is our DFT code, but for the channel's lattice and spin–orbit shift and the glass's ε∞, which are VASP's. VASP is version 6.6.1, in our patched build r9 for the channel, and its unpatched build for the permittivity. Stacks and cells of the glass are tested by their structures, with limits of our own, and those that fail are left out of the means. A stack fails if no chain of bonds leads through its insulator, if it holds a molecule of N₂, or if it partly crystallised. A cell of the glass fails for either of the last two reasons, and also counts as partly crystallised if neighbouring cations' bond-order vectors q₆ overlap by over 0.5 on average. One with a bond between two anions is also run in r²SCAN on 2×2×2 k-points, and fails unless it has a gap of at least 0.5 eV there. Any that fail several tests are counted under only one. The method's own check against measurements was made without these tests. The optical permittivity is from r²SCAN in VASP.", "check_against_measurements": {"summary": "This method failed its check, against internal photoemission from one group on 12 channels and photoemission from seven groups on silicon. Between channels, a change in the insulator's conduction edge over the channel's valence edge was 0.68 eV off (root mean square), where 0.5 was allowed and predicting no change gives 0.70. A change of insulator was 0.69 eV off for electrons, against 0.64, and 0.87 for holes, against 0.92. Without silica, both were about twice as far off as predicting no change. Against internal photoemission, the conduction edges of insulators other than silica lay 0.5 eV too low on silicon, on average, and 0.5 eV too high on germanium. Barriers for holes were 0.7 eV too high on average, and Al₂O₃'s and HfO₂'s on silicon 0.9 to 2.3 eV too high. Nine of the alloy channels weren't compared, SiGe among them. The channel's gap, which the barrier for electrons subtracts, is unchecked, as are the density, the permittivity and the bonds.", "properties": {}}, "known_limit": "Where our DFT code holds a lanthanide's 4f shell in the core, it uses pslibrary's PAW files with an added f projector. That projector was set by agreement with VASP, so a repeat in VASP isn't wholly independent.", "caveats": ["The potential feels no long-range field, and it sets where the ions near the interface end up, and so the interface's dipole. Melting eight pairs again in r²SCAN moved their mean barriers by up to 0.7 eV, and the standard errors leave that out.", "A stack has a gap if r²SCAN gives it over 0.3 eV at its one k-point. The others are averaged in, and the mean is unsound if they are the majority.", "The learned potential treated Dy as Y. DFT has Dy with its 4f shell in the core, so the edges leave out any 4f levels.", "By our own rule, a cell is partly crystallised if its cations' strongest Bragg peak is over half a perfect crystal's. Glassy ones have 0.15 to 0.4 of it, and some lie between.", "The hybrid's gaps of these glasses can miss those of real films by about 2 eV either way. Silica's is 9.9 eV against a measured 8.9 (Afanas'ev and Stesmans, 2000)."], "percent_of_stacks_with_a_gap": 100.0, "channel_gap_ev": 0.52, "values": {"electron_barrier_ev": 2.265, "hole_barrier_ev": 2.423, "insulator_gap_ev": 5.209, "density_g_cm3": 5.952, "optical_permittivity": 4.457}, "standard_errors_of_sampling": {"electron_barrier_ev": 0.093, "hole_barrier_ev": 0.153, "insulator_gap_ev": 0.217, "density_g_cm3": 0.094, "optical_permittivity": 0.077}, "standard_deviation_between_stacks_ev": 0.174, "with_the_glass_edges_from": {"r2scan": {"electron_barrier_ev": 1.967, "hole_barrier_ev": 1.757}, "hse06": {"electron_barrier_ev": 2.32, "hole_barrier_ev": 2.467}, "dielectric_dependent_pbe0_at_rest": {"electron_barrier_ev": 2.602, "hole_barrier_ev": 2.669}}, "tests_of_the_structures": {"stacks": {"calculated": 10, "passed": 10}, "cells_of_the_glass": {"calculated": 6, "passed": 3, "partly_crystallised": 3}}, "definitions": "The barrier for holes is the channel's valence edge less the insulator's, and that for electrons is the insulator's conduction edge less the channel's. By our own rule, the glass's valence edge passes over one filled level for every 20 anions, which in oxides usually puts it 0.2 to 0.7 eV under the highest, and with nitrogen can put it further. Its conduction edge passes over up to as many empty levels that are spread over fewer than ten atoms.", "run_times": ["r²SCAN and HSE06 on the channel's crystal in our DFT code (8 atoms): 279 s on 16 vCPUs (AMD EPYC).", "melt, quench and vibrations of the glass with PET-MAD, 6 runs (87 atoms): 857 to 2,019 s each on 4 vCPUs (AMD EPYC, Intel Xeon).", "r²SCAN relaxation of the glass in our DFT code, 6 runs (87 atoms): 115 to 360 s each on 16 vCPUs (AMD EPYC, Intel Xeon).", "levels of the glass in our DFT code, once with HSE06 and twice with dielectric-dependent PBE0, 6 runs (87 atoms): 137 to 393 s each on 16 vCPUs (AMD EPYC, Intel Xeon).", "melt and quench of the insulator on the channel with PET-MAD, 10 runs (245 atoms): 745 to 2,674 s each on 16 vCPUs (AMD EPYC, Intel Xeon).", "r²SCAN relaxation of the stack in our DFT code, 10 runs (245 atoms): 249 to 800 s each on 16 vCPUs (AMD EPYC, Intel Xeon)."]}